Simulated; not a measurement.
{"formula": "KNdTe4", "space_group": "P4/nbm", "property": "electric field gradients and quadrupole couplings", "method": {"name": "r²SCAN+rVV10", "program": "our DFT code", "known_error": "In our tests on 74 crystals, 83 quadrupole couplings of various elements lay typically 10% from the measured ones, and within 25% four times in five, though small ones can be far off."}, "notes": ["The gradients are for atoms at rest. Vzz is the tensor's principal value of largest size. A coupling is the size of eQVzz/h, for the isotope's tabulated quadrupole moment Q (Stone, IAEA, INDC(NDS)-0833, 2021).", "Spin–orbit coupling is left out, which can move the gradients at and beside Te. In our tests it moved some heavy elements' by next to nothing, and Bi's in Bi₂Se₃ by over half.", "Any hyperfine field from the 4f moments of Nd is left out.", "The remaining notes are on the crystal's structure and ground state.", "Nd is calculated as trivalent, with its 4f electrons held in the core, so their moment and levels are left out. Its PAW file is pslibrary's, regenerated with an added f projector that was set by agreement with VASP.", "Without spin–orbit coupling, a narrow gap in r²SCAN+rVV10 of a compound of Sb, Te, Hg or Tl can be too wide as well as too narrow.", "The ground state's values with spin–orbit coupling are our DFT code's without it, plus the changes that VASP finds in r²SCAN, since our DFT code can't add it with our PAW files that hold 4f electrons in the core."], "structure": {"origin_choice": 2, "cell": {"a": 6.921, "c": 8.686}, "sites": [["K", "2a", 0.25, 0.25, 0], ["Nd", "2b", 0.25, 0.25, 0.5], ["Te", "8m", 0.1073, 0.8927, 0.2807]], "relaxed_in": "r²SCAN+rVV10", "starting_structure": "a measured one from the Crystallography Open Database"}, "values": {"sites": {"K": {"Vzz_1e21_V_per_m2": -0.28, "asymmetry": 0.0, "Vzz_axis": "along c", "isotope": "39K", "quadrupole_coupling_size_MHz": 0.411, "highest_NQR_line_MHz": 0.206}, "Nd": {"Vzz_1e21_V_per_m2": null}, "Te": {"Vzz_1e21_V_per_m2": 72.4, "asymmetry": 0.16}}}, "ground_state": {"method": "r²SCAN+rVV10", "program": "our DFT code", "energy_above_hull_meV_per_atom": 0, "magnetic_order_without_4f_moments": "none"}, "notes_on_the_results": {"notes": ["In 10²¹ V/m², Vzz comes out as +2.38 (asymmetry 0.00) at Nd. That isn't given as a value, since the 4f electrons are frozen as a round shell, which leaves out their own gradient."]}, "run_times": {"this_property": ["Our DFT code, r²SCAN+rVV10 single point with electric field gradients (12 atoms, 96 k-points): 21 s on 4 vCPUs (AMD EPYC)."]}}